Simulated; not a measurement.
{"formula": "Li5RhO4", "space_group": "P2/m", "property": "effective masses", "method": {"name": "r²SCAN without spin–orbit coupling or phonons, as the bare bands' conductivity masses, averaged over each edge's carriers at 300 K", "program": "The DFT code and BoltzTraP2 26.3.1"}, "notes": ["A carrier's mass is the harmonic mean over directions.", "The distance to the next band is the least at one k-point, among the states within 0.1 eV of the edge.", "Coordinates of k are in the reciprocal axes of the conventional cell.", "The remaining notes are on the crystal's structure and ground state.", "In our tests on compounds of Rh, Ir, Pd, Pt or Au with oxygen or a halogen, the gap in r²SCAN was typically 30 to 50% narrower than HSE06's, which may itself be too wide."], "caution": "Some of these results are doubtful; see the notes after them.", "structure": {"cell": {"a": 4.956, "b": 3.153, "c": 5.341, "beta": 90.69}, "sites": [["Li", "1a", 0, 0, 0], ["Li", "2m", 0.3659, 0, 0.6766], ["Li", "2n", 0.3403, 0.5, 0.1562], ["Rh", "1f", 0, 0.5, 0.5], ["O", "2m", 0.2215, 0, 0.343], ["O", "2n", 0.2525, 0.5, 0.8205]], "relaxed_in": "r²SCAN", "starting_structure": "a calculated one from the Open Quantum Materials Database"}, "values": {"electron_mass_mₑ": 4.2, "electron_masses_by_direction_mₑ": {"along b": 3.2, "at 8° from [101]": 4.2, "at 4° from [10−1]": 6.1}, "electron_density_of_states_mass_mₑ": 6.6, "effective_density_of_conduction_states_at_300_K_per_cm3": 4.2e+20, "conduction_bottom_at": "zone-boundary point k = (0.5, 0, −0.5)", "distance_to_the_next_conduction_band_eV": 0.24, "hole_mass_mₑ": 3.4, "hole_masses_by_direction_mₑ": {"along b": 2.2, "at 15° from [10−1]": 3.5, "at 19° from [101]": 7.4}, "hole_density_of_states_mass_mₑ": 4.3, "effective_density_of_valence_states_at_300_K_per_cm3": 2.2e+20, "valence_top_at": "zone-boundary point k = (0.5, 0, −0.5)", "distance_to_the_next_valence_band_eV": 0.36}, "ground_state": {"method": "r²SCAN", "program": "dft", "energy_above_hull_meV_per_atom": 12, "magnetic_order": "none"}, "notes_on_the_results": {"notes": ["The gap of these bands, 1.84 eV, is well under HSE06's with spin–orbit coupling, 3.34, but HSE06 can overstate the gaps of such compounds, so either may be the nearer."], "on_the_method": {"known_error": "We have no test on bands as narrow as its electrons' and holes', whose masses depend strongly on the functional, and whose real carriers often hop as small polarons."}}, "run_times": {"this_property": ["r²SCAN single point with band energies (10 atoms, 120 k-points, bands at 171 k-points): 12 s on 4 vCPUs (Intel Xeon).", "r²SCAN single point with band energies, 4 runs (10 atoms, 120 k-points): from 5 s (bands at 289 k-points) to 13 s (bands at 320 k-points) on 16 vCPUs, summing to 33 s.", "BoltzTraP2, band interpolation and Boltzmann transport (10 atoms, 4 bands, 686 irreducible k-points): 11 s on 4 vCPUs (Intel Xeon).", "Together these used 10 vCPU-minutes."]}}